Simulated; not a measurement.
{"material": "amorphous HfSiO₄ on InAs", "family": "amorphous insulators on silicon, germanium and other cubic channels", "design": {"channel": "InAs", "host": "Si", "guest": "Hf", "share": 0.5, "nitrogen": 0}, "what": "one periodic stack of amorphous HfSiO₄ and InAs(001), with two interfaces", "formula": "Hf27In48As40O120Si27", "method": "A stack is periodic, with two abrupt interfaces on InAs(001), and has no native oxide, interlayer, hydrogen or fixed charge. Both of the channel's faces end in In. The insulator has just enough extra anions to take the electrons of the faces' cut bonds. The insulator was melted and quenched between the faces by the learned potential PET-MAD, with every mass set to 25 u, under restraints that keep the channel whole, its back bonds free of anions, the anions apart and the film unpolarised. Then r²SCAN relaxed it for up to about eight steps at one k-point, with the channel's inner planes held, and lined up the two sides by the potentials at their atoms. The insulator's edges are medians over 6 cells of the glass alone, which PET-MAD quenched and r²SCAN relaxed. They are from PBE0 with 1/ε∞ of exact exchange, in one snapshot of PET-MAD's zero-point and 300 K vibrations. The channel's edges are HSE06's at r²SCAN's lattice, with the valence edge raised as spin–orbit coupling raises r²SCAN's. The code is our DFT code, but for the channel's lattice and spin–orbit shift and the glass's ε∞, which are VASP's.", "check_against_measurements": {"summary": "This method failed its check, against internal photoemission from one group on 12 channels and photoemission from seven groups on silicon. Between channels, a change in the insulator's conduction edge over the channel's valence edge was 0.68 eV off (root mean square), where 0.5 was allowed and predicting no change gives 0.70. A change of insulator was 0.69 eV off for electrons, against 0.64, and 0.87 for holes, against 0.92. Without silica, both were about twice as far off as predicting no change. Against internal photoemission, the conduction edges of insulators other than silica lay 0.5 eV too low on silicon, on average, and 0.5 eV too high on germanium. Barriers for holes were 0.7 eV too high on average, and Al₂O₃'s and HfO₂'s on silicon 0.9 to 2.3 eV too high. Nine of the alloy channels weren't compared, SiGe among them. The channel's gap, which the barrier for electrons subtracts, is unchecked, as are the density, the permittivity and the bonds.", "properties": {}}, "caveats": ["The potential feels no long-range field, and it sets where the ions near the interface end up, and so the interface's dipole. Melting eight pairs again in r²SCAN moved their mean barriers by up to 0.7 eV, and the standard errors leave that out.", "A stack has a gap if r²SCAN gives it over 0.3 eV at its one k-point. The others are averaged in, and the mean is unsound if they are the majority.", "By our own rule, a cell is partly crystallised if its cations' strongest Bragg peak is over half a perfect crystal's. Glassy ones have 0.15 to 0.4 of it, and some lie between.", "The hybrid's gaps of these glasses can miss those of real films by about 2 eV either way. Silica's is 9.9 eV against a measured 8.9 (Afanas'ev and Stesmans, 2000)."], "this_stack": {"electron_barrier_ev": 4.274, "hole_barrier_ev": 3.05, "r2scan_gap_at_one_k_point_ev": 1.216}, "mean_of_all_stacks": {"electron_barrier_ev": 4.222, "hole_barrier_ev": 3.103, "percent_with_a_gap": 100.0}, "partly_crystallised": false, "strongest_bragg_peak_of_the_cations": 0.155, "mean_atom_of_the_channel_faces": {"bonds_to_insulator_anions": 2.625, "bonds_to_insulator_cations": 0.188, "bonds_along_the_face": 0.0, "share_with_under_four_bonds": 0.0}, "largest_force_left_ev_angstrom": 0.731, "quench_ps": 13.8, "structure_from_learned_potential": {"lattice_angstrom": [[12.219, 0.0, 0.0], [0.0, 12.219, 0.0], [0.0, 0.0, 33.39]], "sites_fractional": [["In", 0.9905, 0.0182, 0.4514], ["In", 0.2197, 0.2341, 0.4448], ["In", 0.037, 0.4564, 0.4664], ["In", 0.2229, 0.7659, 0.4638], ["In", 0.471, 0.0001, 0.4641], ["In", 0.7769, 0.3284, 0.4666], ["In", 0.4644, 0.4817, 0.4441], ["In", 0.8038, 0.7785, 0.4539], ["As", 0.1134, 0.3743, 0.3998], ["As", 0.3726, 0.1196, 0.4095], ["As", 0.1176, 0.8838, 0.4107], ["As", 0.3563, 0.6436, 0.4125], ["As", 0.6284, 0.3819, 0.4115], ["As", 0.8553, 0.1449, 0.4134], ["As", 0.6271, 0.8829, 0.4213], ["As", 0.8981, 0.6178, 0.4145], ["In", 0.9854, 0.2376, 0.3628], ["In", 0.2495, 0.9969, 0.364], ["In", 0.9999, 0.748, 0.3651], ["In", 0.2524, 0.5057, 0.3644], ["In", 0.5034, 0.2499, 0.3662], ["In", 0.7489, 0.0038, 0.3682], ["In", 0.504, 0.7559, 0.369], ["In", 0.7573, 0.5106, 0.3669], ["As", 0.125, 0.125, 0.3202], ["As", 0.375, 0.375, 0.3202], ["As", 0.125, 0.625, 0.3202], ["As", 0.375, 0.875, 0.3202], ["As", 0.625, 0.125, 0.3202], ["As", 0.875, 0.375, 0.3202], ["As", 0.625, 0.625, 0.3202], ["As", 0.875, 0.875, 0.3202], ["In", 0.0, 0.0, 0.2745], ["In", 0.25, 0.25, 0.2745], ["In", 0.0, 0.5, 0.2745], ["In", 0.25, 0.75, 0.2745], ["In", 0.5, 0.0, 0.2745], ["In", 0.75, 0.25, 0.2745], ["In", 0.5, 0.5, 0.2745], ["In", 0.75, 0.75, 0.2745], ["As", 0.125, 0.375, 0.2287], ["As", 0.375, 0.125, 0.2287], ["As", 0.125, 0.875, 0.2287], ["As", 0.375, 0.625, 0.2287], ["As", 0.625, 0.375, 0.2287], ["As", 0.875, 0.125, 0.2287], ["As", 0.625, 0.875, 0.2287], ["As", 0.875, 0.625, 0.2287], ["In", 0.0, 0.25, 0.183], ["In", 0.25, 0.0, 0.183], ["In", 0.0, 0.75, 0.183], ["In", 0.25, 0.5, 0.183], ["In", 0.5, 0.25, 0.183], ["In", 0.75, 0.0, 0.183], ["In", 0.5, 0.75, 0.183], ["In", 0.75, 0.5, 0.183], ["As", 0.125, 0.125, 0.1372], ["As", 0.375, 0.375, 0.1372], ["As", 0.125, 0.625, 0.1372], ["As", 0.375, 0.875, 0.1372], ["As", 0.625, 0.125, 0.1372], ["As", 0.875, 0.375, 0.1372], ["As", 0.625, 0.625, 0.1372], ["As", 0.875, 0.875, 0.1372], ["In", 0.9992, 0.9999, 0.0927], ["In", 0.2555, 0.2436, 0.0927], ["In", 0.9887, 0.5089, 0.0943], ["In", 0.2452, 0.7593, 0.0933], ["In", 0.5048, 0.9946, 0.0878], ["In", 0.7513, 0.2484, 0.0929], ["In", 0.5037, 0.5002, 0.0938], ["In", 0.7446, 0.7571, 0.0871], ["As", 0.1245, 0.3839, 0.0563], ["As", 0.3631, 0.1101, 0.0414], ["As", 0.1289, 0.8846, 0.046], ["As", 0.3873, 0.6411, 0.0543], ["As", 0.6367, 0.3829, 0.0478], ["As", 0.8798, 0.1288, 0.0483], ["As", 0.6219, 0.8772, 0.0345], ["As", 0.8742, 0.6206, 0.0423], ["In", 0.0266, 0.2461, 0.011], ["In", 0.2229, 0.0025, 0.9867], ["In", 0.0127, 0.7516, 0.0018], ["In", 0.2369, 0.5308, 0.0191], ["In", 0.4732, 0.2776, 0.018], ["In", 0.7758, 0.0031, 0.9974], ["In", 0.4787, 0.7078, 0.9876], ["In", 0.7648, 0.4755, 0.9909], ["O", 0.3729, 0.8028, 0.7185], ["Si", 0.2585, 0.7886, 0.8668], ["O", 0.3306, 0.3749, 0.4575], ["O", 0.9421, 0.2693, 0.9151], ["Hf", 0.1405, 0.6913, 0.7152], ["O", 0.9304, 0.7791, 0.6447], ["Hf", 0.6594, 0.9204, 0.5774], ["O", 0.5459, 0.0596, 0.5959], ["O", 0.2137, 0.7087, 0.5863], ["O", 0.9073, 0.8509, 0.8529], ["O", 0.1191, 0.2496, 0.5723], ["Si", 0.6711, 0.6276, 0.5744], ["O", 0.393, 0.2146, 0.5913], ["Hf", 0.7505, 0.0665, 0.6885], ["O", 0.5546, 0.4677, 0.8966], ["O", 0.7106, 0.0067, 0.5307], ["Hf", 0.1219, 0.6088, 0.5491], ["Si", 0.5681, 0.8505, 0.9076], ["O", 0.9811, 0.0603, 0.7703], ["O", 0.1755, 0.6598, 0.9797], ["O", 0.2786, 0.4152, 0.7984], ["O", 0.9371, 0.3581, 0.7326], ["Si", 0.6891, 0.8435, 0.756], ["Si", 0.8566, 0.2092, 0.8283], ["Si", 0.5955, 0.3602, 0.9201], ["O", 0.4258, 0.6006, 0.7613], ["O", 0.5111, 0.8965, 0.5462], ["O", 0.6511, 0.1211, 0.7307], ["Hf", 0.1976, 0.0895, 0.6625], ["Hf", 0.0312, 0.8709, 0.9004], ["Hf", 0.9486, 0.8168, 0.5384], ["Hf", 0.2925, 0.3664, 0.8613], ["O", 0.9102, 0.6803, 0.799], ["Si", 0.4451, 0.579, 0.5421], ["Hf", 0.4002, 0.0556, 0.5687], ["O", 0.1768, 0.4895, 0.5908], ["O", 0.9647, 0.2556, 0.808], ["O", 0.7841, 0.5569, 0.5635], ["O", 0.3218, 0.3591, 0.7208], ["Si", 0.6763, 0.2002, 0.7678], ["O", 0.3951, 0.53, 0.5824], ["O", 0.4023, 0.7033, 0.5357], ["O", 0.6557, 0.5771, 0.6195], ["Si", 0.905, 0.7382, 0.7554], ["Si", 0.3566, 0.8905, 0.684], ["O", 0.582, 0.7375, 0.6864], ["O", 0.5339, 0.6508, 0.8428], ["O", 0.5051, 0.3539, 0.9578], ["O", 0.3088, 0.9081, 0.8751], ["Hf", 0.8792, 0.9818, 0.8082], ["O", 0.6879, 0.8374, 0.9285], ["O", 0.4323, 0.3028, 0.8492], ["O", 0.3718, 0.8556, 0.4834], ["O", 0.7688, 0.4019, 0.6833], ["O", 0.7832, 0.4931, 0.4873], ["O", 0.9931, 0.4953, 0.9214], ["O", 0.5754, 0.2122, 0.7981], ["O", 0.8467, 0.1926, 0.7066], ["Hf", 0.5056, 0.5031, 0.6331], ["Si", 0.3909, 0.4293, 0.9561], ["Hf", 0.308, 0.592, 0.7978], ["O", 0.6922, 0.1781, 0.6472], ["Hf", 0.2477, 0.3317, 0.5913], ["O", 0.5064, 0.9606, 0.9221], ["Hf", 0.0353, 0.2242, 0.5211], ["O", 0.7421, 0.9317, 0.7864], ["O", 0.1566, 0.3362, 0.4942], ["O", 0.3454, 0.3983, 0.0001], ["O", 0.0456, 0.9014, 0.5775], ["O", 0.3171, 0.7308, 0.8306], ["O", 0.8644, 0.8505, 0.9868], ["O", 0.8749, 0.0941, 0.8539], ["Si", 0.8626, 0.7246, 0.8404], ["O", 0.7854, 0.2867, 0.8557], ["O", 0.4088, 0.5073, 0.5036], ["Si", 0.4548, 0.2064, 0.8169], ["Hf", 0.4542, 0.5954, 0.8898], ["Si", 0.7935, 0.1952, 0.6134], ["Hf", 0.4431, 0.6518, 0.7051], ["O", 0.1791, 0.6321, 0.7677], ["O", 0.3184, 0.3898, 0.9197], ["O", 0.8995, 0.5584, 0.6371], ["O", 0.8488, 0.3139, 0.6122], ["O", 0.3401, 0.4229, 0.6423], ["O", 0.4552, 0.2534, 0.67], ["Si", 0.3431, 0.322, 0.6756], ["O", 0.2767, 0.714, 0.9085], ["O", 0.3043, 0.0113, 0.6936], ["O", 0.2582, 0.0389, 0.607], ["O", 0.1036, 0.3225, 0.9538], ["O", 0.3308, 0.5314, 0.8585], ["O", 0.1624, 0.2692, 0.7608], ["Hf", 0.7755, 0.2206, 0.9113], ["O", 0.1054, 0.7451, 0.5123], ["O", 0.0859, 0.9675, 0.6486], ["O", 0.2794, 0.8339, 0.6494], ["O", 0.9472, 0.8637, 0.7655], ["O", 0.9907, 0.6781, 0.5802], ["Si", 0.978, 0.6629, 0.6305], ["O", 0.602, 0.3695, 0.6139], ["Hf", 0.0229, 0.9628, 0.7208], ["O", 0.6671, 0.7568, 0.574], ["O", 0.9401, 0.3234, 0.4876], ["O", 0.7766, 0.096, 0.9471], ["O", 0.1856, 0.2494, 0.8735], ["O", 0.2402, 0.2515, 0.6552], ["O", 0.8987, 0.1324, 0.5303], ["O", 0.414, 0.5601, 0.9522], ["O", 0.4213, 0.6479, 0.6408], ["O", 0.7195, 0.3719, 0.9403], ["Si", 0.8473, 0.5646, 0.5194], ["O", 0.0986, 0.645, 0.6517], ["O", 0.1033, 0.1246, 0.4807], ["O", 0.3146, 0.3553, 0.5401], ["O", 0.6095, 0.2391, 0.9027], ["O", 0.7081, 0.1998, 0.495], ["O", 0.6387, 0.6392, 0.9901], ["O", 0.0971, 0.1173, 0.9783], ["O", 0.1511, 0.8593, 0.9469], ["O", 0.8169, 0.6044, 0.9448], ["O", 0.0845, 0.1152, 0.7066], ["Si", 0.6049, 0.754, 0.8291], ["Si", 0.9859, 0.3737, 0.9415], ["Si", 0.7635, 0.1285, 0.5294], ["O", 0.2714, 0.0909, 0.9308], ["O", 0.68, 0.921, 0.6417], ["Si", 0.2777, 0.4189, 0.5002], ["O", 0.7219, 0.3179, 0.7525], ["O", 0.5051, 0.7377, 0.9215], ["Si", 0.239, 0.756, 0.9538], ["O", 0.5134, 0.5055, 0.6893], ["O", 0.3395, 0.8128, 0.9772], ["O", 0.8642, 0.0886, 0.6252], ["O", 0.9791, 0.5334, 0.521], ["Hf", 0.1981, 0.8797, 0.6014], ["O", 0.1275, 0.805, 0.8623], ["O", 0.4324, 0.0956, 0.8418], ["O", 0.1353, 0.8505, 0.7196], ["O", 0.7322, 0.7279, 0.839], ["O", 0.7239, 0.1829, 0.5725], ["O", 0.7817, 0.148, 0.7925], ["O", 0.6558, 0.9156, 0.7158], ["Si", 0.4033, 0.833, 0.5304], ["O", 0.5915, 0.7869, 0.782], ["Hf", 0.0141, 0.2244, 0.7518], ["O", 0.4782, 0.9196, 0.6648], ["Hf", 0.2659, 0.6004, 0.6301], ["Hf", 0.7798, 0.4548, 0.6295], ["O", 0.5778, 0.5793, 0.5445], ["O", 0.8418, 0.6984, 0.5115], ["O", 0.8836, 0.9631, 0.6886], ["O", 0.0539, 0.0265, 0.8996], ["O", 0.777, 0.7516, 0.7425], ["Hf", 0.5395, 0.2203, 0.6212], ["O", 0.4167, 0.0861, 0.5126], ["O", 0.5738, 0.8557, 0.859], ["O", 0.3659, 0.2233, 0.781], ["Si", 0.2828, 0.3171, 0.7648], ["Si", 0.9297, 0.6112, 0.9184], ["Hf", 0.931, 0.9325, 0.626], ["O", 0.9162, 0.8907, 0.4858], ["O", 0.2002, 0.5328, 0.5017], ["Si", 0.5957, 0.8625, 0.6748], ["Hf", 0.7484, 0.742, 0.9692], ["O", 0.9044, 0.637, 0.8726], ["O", 0.2734, 0.6104, 0.6909], ["O", 0.9145, 0.3807, 0.9829], ["O", 0.8379, 0.8884, 0.5766], ["O", 0.9781, 0.676, 0.7236], ["Si", 0.8168, 0.3236, 0.7178], ["Hf", 0.3864, 0.033, 0.8928], ["O", 0.9869, 0.7238, 0.9351], ["O", 0.3115, 0.8986, 0.5568], ["Hf", 0.1164, 0.17, 0.9186]]}, "structure_after_r2scan": {"lattice_angstrom": [[12.219, 0.0, 0.0], [0.0, 12.219, 0.0], [0.0, 0.0, 33.39]], "sites_fractional": [["In", 0.9862, 0.0067, 0.4499], ["In", 0.2211, 0.2182, 0.4446], ["In", 0.0362, 0.4412, 0.4649], ["In", 0.2168, 0.7535, 0.4622], ["In", 0.4741, 0.9852, 0.4659], ["In", 0.7745, 0.3126, 0.4655], ["In", 0.4605, 0.4699, 0.4442], ["In", 0.7993, 0.7659, 0.4519], ["As", 0.1158, 0.3611, 0.3994], ["As", 0.3772, 0.1085, 0.4103], ["As", 0.1168, 0.8767, 0.4096], ["As", 0.3539, 0.6343, 0.4131], ["As", 0.6264, 0.375, 0.411], ["As", 0.8513, 0.137, 0.4132], ["As", 0.6249, 0.8734, 0.4211], ["As", 0.8989, 0.6084, 0.4135], ["In", 0.9806, 0.2327, 0.3628], ["In", 0.2478, 0.9948, 0.3643], ["In", 0.9964, 0.7441, 0.3648], ["In", 0.2479, 0.5004, 0.3646], ["In", 0.4991, 0.2457, 0.3664], ["In", 0.7441, 0.9979, 0.3681], ["In", 0.4992, 0.7504, 0.3692], ["In", 0.7539, 0.5064, 0.367], ["As", 0.125, 0.125, 0.3202], ["As", 0.375, 0.375, 0.3202], ["As", 0.125, 0.625, 0.3202], ["As", 0.375, 0.875, 0.3202], ["As", 0.625, 0.125, 0.3202], ["As", 0.875, 0.375, 0.3202], ["As", 0.625, 0.625, 0.3202], ["As", 0.875, 0.875, 0.3202], ["In", 0.0, 0.0, 0.2745], ["In", 0.25, 0.25, 0.2745], ["In", 0.0, 0.5, 0.2745], ["In", 0.25, 0.75, 0.2745], ["In", 0.5, 0.0, 0.2745], ["In", 0.75, 0.25, 0.2745], ["In", 0.5, 0.5, 0.2745], ["In", 0.75, 0.75, 0.2745], ["As", 0.125, 0.375, 0.2287], ["As", 0.375, 0.125, 0.2287], ["As", 0.125, 0.875, 0.2287], ["As", 0.375, 0.625, 0.2287], ["As", 0.625, 0.375, 0.2287], ["As", 0.875, 0.125, 0.2287], ["As", 0.625, 0.875, 0.2287], ["As", 0.875, 0.625, 0.2287], ["In", 0.0, 0.25, 0.183], ["In", 0.25, 0.0, 0.183], ["In", 0.0, 0.75, 0.183], ["In", 0.25, 0.5, 0.183], ["In", 0.5, 0.25, 0.183], ["In", 0.75, 0.0, 0.183], ["In", 0.5, 0.75, 0.183], ["In", 0.75, 0.5, 0.183], ["As", 0.125, 0.125, 0.1372], ["As", 0.375, 0.375, 0.1372], ["As", 0.125, 0.625, 0.1372], ["As", 0.375, 0.875, 0.1372], ["As", 0.625, 0.125, 0.1372], ["As", 0.875, 0.375, 0.1372], ["As", 0.625, 0.625, 0.1372], ["As", 0.875, 0.875, 0.1372], ["In", 0.9957, 0.0042, 0.0928], ["In", 0.2466, 0.2537, 0.0924], ["In", 0.9871, 0.5115, 0.0925], ["In", 0.2455, 0.7577, 0.0925], ["In", 0.4995, 0.0021, 0.0908], ["In", 0.7495, 0.2511, 0.0926], ["In", 0.499, 0.5069, 0.0927], ["In", 0.7408, 0.7592, 0.0861], ["As", 0.1298, 0.4, 0.0528], ["As", 0.3639, 0.1179, 0.0453], ["As", 0.1294, 0.8907, 0.0477], ["As", 0.3902, 0.6507, 0.0488], ["As", 0.6376, 0.3908, 0.0482], ["As", 0.8829, 0.1368, 0.047], ["As", 0.6173, 0.895, 0.0375], ["As", 0.875, 0.6331, 0.0405], ["In", 0.0349, 0.2532, 0.0102], ["In", 0.2417, 0.0026, 0.9921], ["In", 0.0101, 0.7737, 0.9996], ["In", 0.2441, 0.5426, 0.0104], ["In", 0.4723, 0.2841, 0.0209], ["In", 0.7728, 0.0122, 0.9977], ["In", 0.4899, 0.758, 0.99], ["In", 0.773, 0.4814, 0.9931], ["O", 0.3684, 0.782, 0.7156], ["Si", 0.2384, 0.7942, 0.8629], ["O", 0.3288, 0.3612, 0.4568], ["O", 0.908, 0.3088, 0.9124], ["Hf", 0.1257, 0.6522, 0.7129], ["O", 0.9204, 0.756, 0.6423], ["Hf", 0.6549, 0.9003, 0.574], ["O", 0.5374, 0.0383, 0.593], ["O", 0.2071, 0.6954, 0.5812], ["O", 0.8884, 0.8135, 0.8461], ["O", 0.1139, 0.2373, 0.571], ["Si", 0.6681, 0.6061, 0.5744], ["O", 0.3882, 0.1982, 0.5905], ["Hf", 0.7434, 0.0393, 0.6875], ["O", 0.5369, 0.4835, 0.9017], ["O", 0.7076, 0.9917, 0.5284], ["Hf", 0.1152, 0.5903, 0.547], ["Si", 0.5672, 0.8412, 0.9017], ["O", 0.9873, 0.0175, 0.767], ["O", 0.1633, 0.6728, 0.9781], ["O", 0.2757, 0.3923, 0.7974], ["O", 0.9588, 0.3114, 0.7319], ["Si", 0.6741, 0.8086, 0.7502], ["Si", 0.8704, 0.1504, 0.8314], ["Si", 0.5852, 0.3773, 0.9239], ["O", 0.4069, 0.5796, 0.7618], ["O", 0.5174, 0.8776, 0.5366], ["O", 0.6567, 0.0947, 0.733], ["Hf", 0.1895, 0.0688, 0.6596], ["Hf", 0.0018, 0.8923, 0.8961], ["Hf", 0.9444, 0.7989, 0.5349], ["Hf", 0.2989, 0.3475, 0.8599], ["O", 0.883, 0.6457, 0.7931], ["Si", 0.4412, 0.563, 0.5419], ["Hf", 0.3909, 0.0431, 0.5673], ["O", 0.1747, 0.4776, 0.5896], ["O", 0.9719, 0.2096, 0.8108], ["O", 0.7805, 0.5408, 0.5613], ["O", 0.3116, 0.337, 0.7188], ["Si", 0.6928, 0.1678, 0.7706], ["O", 0.3871, 0.5205, 0.5826], ["O", 0.4026, 0.6873, 0.5332], ["O", 0.6534, 0.5539, 0.6194], ["Si", 0.8864, 0.6995, 0.7487], ["Si", 0.3488, 0.8622, 0.6791], ["O", 0.5751, 0.7147, 0.6863], ["O", 0.4958, 0.6427, 0.8417], ["O", 0.4977, 0.3608, 0.9614], ["O", 0.3119, 0.9025, 0.8675], ["Hf", 0.8747, 0.9347, 0.8004], ["O", 0.6911, 0.8313, 0.9188], ["O", 0.4444, 0.3038, 0.8451], ["O", 0.3634, 0.8424, 0.4815], ["O", 0.7824, 0.3777, 0.688], ["O", 0.7778, 0.4773, 0.4849], ["O", 0.0052, 0.5096, 0.9247], ["O", 0.5966, 0.1935, 0.8016], ["O", 0.8449, 0.1613, 0.7018], ["Hf", 0.4997, 0.4848, 0.6331], ["Si", 0.3717, 0.4102, 0.9558], ["Hf", 0.2907, 0.5718, 0.799], ["O", 0.6842, 0.1493, 0.6459], ["Hf", 0.2419, 0.3191, 0.5906], ["O", 0.5124, 0.9549, 0.9163], ["Hf", 0.0318, 0.2095, 0.5196], ["O", 0.7319, 0.8904, 0.7816], ["O", 0.1554, 0.3198, 0.4932], ["O", 0.3294, 0.3814, 0.0005], ["O", 0.0392, 0.8826, 0.5748], ["O", 0.2754, 0.7167, 0.8279], ["O", 0.8608, 0.8655, 0.9828], ["O", 0.9021, 0.0299, 0.8505], ["Si", 0.8416, 0.6887, 0.8357], ["O", 0.7864, 0.2194, 0.8568], ["O", 0.4041, 0.4909, 0.5037], ["Si", 0.4719, 0.2014, 0.816], ["Hf", 0.4248, 0.5986, 0.8932], ["Si", 0.7859, 0.1717, 0.6126], ["Hf", 0.4344, 0.6294, 0.7061], ["O", 0.1635, 0.5951, 0.766], ["O", 0.3173, 0.3447, 0.92], ["O", 0.8939, 0.5342, 0.6341], ["O", 0.8395, 0.2914, 0.6141], ["O", 0.3438, 0.396, 0.6407], ["O", 0.4485, 0.2238, 0.67], ["Si", 0.3384, 0.2968, 0.6742], ["O", 0.2579, 0.724, 0.906], ["O", 0.2955, 0.9827, 0.6876], ["O", 0.2469, 0.0211, 0.6037], ["O", 0.0926, 0.3151, 0.9475], ["O", 0.3103, 0.5156, 0.8615], ["O", 0.1825, 0.2216, 0.7651], ["Hf", 0.7613, 0.2351, 0.9143], ["O", 0.0973, 0.7278, 0.5095], ["O", 0.0798, 0.9417, 0.6468], ["O", 0.2722, 0.8004, 0.645], ["O", 0.9356, 0.8237, 0.7572], ["O", 0.9836, 0.6589, 0.5776], ["Si", 0.9696, 0.6409, 0.6274], ["O", 0.5987, 0.3475, 0.6171], ["Hf", 0.0205, 0.9289, 0.7155], ["O", 0.6586, 0.7355, 0.574], ["O", 0.9386, 0.309, 0.4858], ["O", 0.7685, 0.1066, 0.9477], ["O", 0.2018, 0.221, 0.8695], ["O", 0.234, 0.2302, 0.6535], ["O", 0.893, 0.1201, 0.5283], ["O", 0.3664, 0.5424, 0.9507], ["O", 0.4198, 0.6303, 0.6416], ["O", 0.7063, 0.3858, 0.9449], ["Si", 0.8413, 0.549, 0.5172], ["O", 0.0911, 0.6247, 0.648], ["O", 0.1004, 0.1087, 0.4799], ["O", 0.3108, 0.3408, 0.5399], ["O", 0.6006, 0.2624, 0.9021], ["O", 0.7014, 0.1866, 0.4941], ["O", 0.6458, 0.6802, 0.9867], ["O", 0.1273, 0.1289, 0.9831], ["O", 0.1114, 0.8536, 0.9443], ["O", 0.8085, 0.588, 0.9411], ["O", 0.0848, 0.085, 0.7057], ["Si", 0.5864, 0.7272, 0.8255], ["Si", 0.9805, 0.3841, 0.9406], ["Si", 0.7581, 0.1142, 0.5281], ["O", 0.2868, 0.0776, 0.9327], ["O", 0.6723, 0.8965, 0.6386], ["Si", 0.2749, 0.4033, 0.4995], ["O", 0.75, 0.2812, 0.7566], ["O", 0.4945, 0.74, 0.9219], ["Si", 0.2166, 0.7703, 0.9504], ["O", 0.5093, 0.4852, 0.6892], ["O", 0.3153, 0.8398, 0.9717], ["O", 0.8591, 0.0651, 0.621], ["O", 0.9733, 0.5175, 0.5186], ["Hf", 0.192, 0.8613, 0.5981], ["O", 0.1113, 0.8339, 0.8614], ["O", 0.4389, 0.0943, 0.8414], ["O", 0.127, 0.8105, 0.7156], ["O", 0.7095, 0.6862, 0.8373], ["O", 0.7165, 0.1661, 0.5715], ["O", 0.7921, 0.0982, 0.7938], ["O", 0.6424, 0.8922, 0.7125], ["Si", 0.4034, 0.8166, 0.5274], ["O", 0.5782, 0.7519, 0.7774], ["Hf", 0.0323, 0.1826, 0.7559], ["O", 0.4691, 0.8905, 0.6587], ["Hf", 0.2631, 0.5976, 0.6271], ["Hf", 0.7734, 0.4295, 0.6338], ["O", 0.5733, 0.5565, 0.5452], ["O", 0.8358, 0.6826, 0.5088], ["O", 0.8776, 0.9391, 0.6852], ["O", 0.0504, 0.0407, 0.9078], ["O", 0.7607, 0.718, 0.7342], ["Hf", 0.5337, 0.1989, 0.6208], ["O", 0.4041, 0.0721, 0.5113], ["O", 0.567, 0.8371, 0.8532], ["O", 0.3944, 0.2175, 0.7767], ["Si", 0.2916, 0.2937, 0.7643], ["Si", 0.9188, 0.6055, 0.914], ["Hf", 0.9232, 0.9092, 0.6228], ["O", 0.9114, 0.8772, 0.4831], ["O", 0.1959, 0.5162, 0.5], ["Si", 0.5868, 0.8373, 0.671], ["Hf", 0.7668, 0.7452, 0.9587], ["O", 0.892, 0.6021, 0.8672], ["O", 0.2663, 0.5881, 0.6884], ["O", 0.9227, 0.3905, 0.985], ["O", 0.8309, 0.8661, 0.5733], ["O", 0.9622, 0.6327, 0.719], ["Si", 0.834, 0.2883, 0.7184], ["Hf", 0.3881, 0.0238, 0.8896], ["O", 0.9421, 0.734, 0.9266], ["O", 0.3178, 0.8795, 0.5573], ["Hf", 0.1449, 0.1648, 0.9217]]}, "definitions": "The barrier for holes is the channel's valence edge less the insulator's, and that for electrons is the insulator's conduction edge less the channel's. By our own rule, the glass's valence edge passes over one filled level for every 20 anions, which in oxides usually puts it 0.2 to 0.7 eV under the highest, and with nitrogen can put it further. Its conduction edge passes over up to as many empty levels that are spread over fewer than ten atoms.", "run_times": ["r²SCAN and HSE06 on the channel's crystal in our DFT code (8 atoms): 52 s on 16 vCPUs (AMD EPYC).", "melt, quench and vibrations of the glass with PET-MAD, 6 runs (108 atoms): 848 to 2,033 s each on 4 vCPUs (AMD EPYC, Intel Xeon).", "r²SCAN relaxation of the glass in our DFT code, 6 runs (108 atoms): 125 to 521 s each on 16 vCPUs (AMD EPYC, Intel Xeon).", "levels of the glass in our DFT code, once with HSE06 and twice with dielectric-dependent PBE0, 6 runs (108 atoms): 339 to 556 s each on 16 vCPUs (AMD EPYC).", "melt and quench of the insulator on the channel with PET-MAD, 10 runs (262 atoms): 692 to 3,668 s each on 16 vCPUs (AMD EPYC, Intel Xeon).", "r²SCAN relaxation of the stack in our DFT code, 10 runs (262 atoms): 321 to 1,070 s each on 16 vCPUs (AMD EPYC, Intel Xeon)."]}